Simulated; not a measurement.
{"material": "amorphous Ge₄₀S₂₁Te₂₁Se₁₈", "nominal_atomic_percent": {"Ge": 40.0, "S": 21.0, "Se": 18.0, "Te": 21.0}, "how_its_cells_were_made": "A learned potential (a NEP) cooled 6 melts of about 100 atoms (starting temperature 1200 K) at 0.7 K/ps, under 0.3 GPa, and another, PET-MAD, annealed them. VASP, in r²SCAN+rVV10 without spin, then relaxed each glass's atoms and volume at 0 K. The melts were cooled under a load, which was chosen to bring six trial glasses near their measured densities. So fast a quench leaves more disorder than a real glass has, and the composition may really crystallise or unmix.", "cell": "Number 5 of 6. One cell's values scatter about the glass's.", "atoms_in_the_cell": {"Ge": 40, "S": 21, "Se": 18, "Te": 21}, "structure": {"method": "A learned potential's quench, last relaxed in r²SCAN+rVV10 by our DFT code.", "cubic_cell_side_angstrom": 14.12, "positions_angstrom": {"Ge": [[11.83, 8.6, 14.08], [1.09, 2.46, 1.39], [2.98, 3.99, 12.93], [1.52, 6.94, 11.67], [1.03, 11.75, 1.39], [11.15, 11.34, 5.95], [3.17, 1.44, 6.49], [5.4, 11.32, 1.43], [7.36, 1.46, 7.9], [11.7, 8.97, 8.45], [3.28, 12.05, 8.35], [2.14, 0.82, 10.53], [14.09, 2.54, 5.48], [7.56, 4.42, 13.13], [12.58, 9.28, 3.89], [12.72, 14.08, 13.14], [10.92, 0.61, 7.05], [8.65, 9.96, 13.33], [6.99, 0.54, 0.62], [8.84, 8.44, 10.18], [2.14, 10.72, 4.92], [3.83, 9.78, 11.0], [7.79, 1.77, 3.58], [11.81, 2.26, 10.56], [3.85, 9.35, 3.72], [6.37, 8.19, 6.81], [10.06, 2.0, 12.34], [8.97, 10.8, 9.31], [8.04, 4.73, 8.9], [5.97, 12.87, 10.69], [11.44, 5.93, 11.3], [14.07, 9.82, 5.87], [11.17, 2.14, 2.49], [12.04, 4.87, 0.11], [3.53, 6.35, 5.48], [0.92, 2.55, 9.02], [7.06, 9.53, 1.09], [6.24, 10.21, 4.25], [1.43, 12.58, 11.09], [4.72, 7.32, 13.26]], "S": [[1.18, 12.27, 3.65], [10.19, 3.32, 0.07], [13.46, 1.85, 12.14], [4.97, 10.78, 9.28], [3.44, 12.15, 6.17], [10.34, 9.35, 6.69], [11.21, 11.05, 3.74], [1.36, 4.7, 11.52], [0.95, 1.05, 7.19], [9.69, 12.85, 6.67], [10.52, 13.98, 12.79], [10.51, 7.12, 9.23], [3.48, 10.15, 1.58], [5.56, 9.15, 12.28], [8.77, 4.75, 11.12], [13.18, 11.7, 6.74], [1.31, 11.46, 9.13], [6.93, 10.33, 6.37], [2.89, 11.31, 12.3], [8.98, 7.93, 12.41], [8.08, 9.59, 3.11]], "Se": [[13.82, 8.22, 7.67], [3.99, 8.33, 6.73], [9.49, 2.48, 7.52], [2.42, 7.7, 13.7], [5.44, 4.9, 5.65], [5.7, 12.4, 3.51], [2.93, 7.16, 3.35], [8.17, 11.59, 11.59], [7.76, 13.59, 9.13], [5.47, 12.96, 13.88], [4.0, 0.1, 9.02], [11.37, 10.71, 9.98], [2.72, 4.43, 1.06], [13.55, 12.04, 12.19], [6.17, 3.06, 9.22], [12.16, 0.35, 9.14], [2.87, 7.9, 9.93], [12.28, 4.31, 9.55]], "Te": [[7.39, 1.7, 12.33], [6.21, 1.03, 5.61], [1.44, 5.25, 6.53], [13.21, 13.81, 1.51], [6.62, 7.2, 9.26], [5.7, 2.27, 2.04], [3.28, 3.83, 8.11], [5.09, 5.15, 11.8], [9.34, 3.81, 3.68], [13.4, 8.08, 11.42], [3.4, 1.44, 12.74], [11.31, 6.99, 4.21], [2.07, 1.88, 3.91], [13.93, 9.09, 1.67], [6.17, 7.08, 1.23], [10.68, 10.99, 0.35], [13.26, 4.06, 2.45], [12.23, 0.62, 4.78], [10.48, 6.71, 1.59], [8.97, 13.94, 2.12], [7.2, 6.6, 4.93]]}}, "density": {"method": "The volume that VASP's r²SCAN+rVV10 gave after the learned potential's quench.", "known_error": "It was about 4% under the measured density in 32 chalcogenide glasses and films.", "g_per_cm3": 4.53}, "thermal_conductivity": {"method": "Calculated by the harmonic theory of Allen and Feldman, in r²SCAN+rVV10 without spin, by our plane-wave PAW DFT code. That relaxed the cell's atoms again at its volume, to 0.003 eV/Å, and found its force constants by perturbation theory, at 300 eV and Γ. They were interpolated to 4×4×4 wavevectors, with the long-ranged forces of the Born charges. A mode's diffusivity sums its couplings to the others by the heat flux, and we gave that sum's delta function a Gaussian's standard deviation of 0.44 meV, which is four spacings of the lower half of the modes. The modes have Bose–Einstein statistics, and the structure is frozen at every temperature. Anharmonicity, the long free paths of sound waves, any electrons' heat and a film's interfaces are left out.", "known_error": "It usually reads low, and it failed its check on changes. For about 35 chalcogenide glasses and films at room temperature, it gave a median of about 0.75 of the measured value, and 0.6 to 1.15 for eight in ten. Most bulk selenides read about 0.7, as did Ge₂Sb₂Te₅, the best-measured film, while one laboratory's films and two Te-rich glasses mostly read high. It followed the changes among bulk Ge–Ga–Se glasses, but among like tellurides it did worse than assuming none. Other temperatures are unchecked, and many such glasses soften or crystallise below 600 K.", "at_300_k_w_per_m_k": 0.18, "along_x_y_and_z_at_300_k_w_per_m_k": [0.165, 0.172, 0.202], "by_temperature_w_per_m_k": {"100 K": 0.16, "150 K": 0.171, "200 K": 0.176, "250 K": 0.178, "300 K": 0.18, "400 K": 0.181, "500 K": 0.182, "600 K": 0.182}}, "dielectric_response": {"method": "Perturbation theory in r²SCAN+rVV10 by our DFT code, on one shifted k-point, with the ions' part from the harmonic modes at Γ. One soft mode can dominate that part in a cell.", "known_error": "These weren't checked against measurements, and defect levels in a quenched cell's gap can inflate them. In 99 chalcogenide cells the electronic constant was a median 6% above that of a method in VASP, and the static one 9%. In this cell, the program warned that the k-points may be too few for this response.", "electronic_dielectric_constant": 11.0, "static_dielectric_constant": 20.0, "mean_born_charges_e": {"Ge": 2.43, "S": -2.04, "Se": -1.63, "Te": -1.19}}, "run_times": ["r²SCAN+rVV10 relaxation, perturbation theory with a field and Allen–Feldman sums in our DFT code (100 atoms): 980 s on 16 vCPUs (AMD EPYC)."]}